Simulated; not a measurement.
{"series": "Pt(CH2)(CH3)(cod)* → Pt(CH3)(cod)* + CH2* (cod is 1,5-cyclooctadiene, C8H12), on the clean faces of conductors", "what_changes": "the face", "about": "These values are gathered from the members' own records, and the series may have further members that aren't given here. A pair of members is compared in the methods that have both. The methods disagree on it if two put it in opposite orders, each by more than any stated margin, and it's otherwise too close to tell if one is within that margin. Signs are counted likewise. A percentage is null where the mean size is within the margin. Agreement between methods doesn't show that they're right.", "quantities": [{"quantity": "the reaction's energy, in eV", "methods_and_checks": ["Plane-wave PAW DFT. rev-vdW-DF2 made the structures and vibrations, from starts that learned potentials proposed, and r²SCAN+rVV10, optB88-vdW and RPBE are single points on those structures. optB88-vdW is close kin to rev-vdW-DF2, so their agreement shows little, and RPBE has no dispersion, so it binds large fragments too weakly. A star marks what is adsorbed. Each fragment is alone in its cell on a clean face, where a film that grows is crowded and rough. Energies are electronic, with no zero-point energy unless they say so. Against 9 binding energies of H, O and small molecules on Ru, Rh and Ir, derived from measurements, the mean absolute error was 0.33 eV (29% of the mean size) in rev-vdW-DF2, 0.49 (43%) in r²SCAN+rVV10, 0.33 (29%) in optB88-vdW and 0.29 (25%) in RPBE. In rev-vdW-DF2, all of them were too strong. RPBE's error is mostly that of NH₃ and two alkanes, which it binds too weakly or not at all. In rev-vdW-DF2, 7 differences between them of over 0.2 eV (0.61 on average) were 25% off, and 100% had the right sign. So rev-vdW-DF2 missed our pass mark (0.2 eV and 25%, with differences under 50% off and 85% right in sign). Trends between faces are barely tested. No measured case had a halogen, a precursor or a large ligand, or was on Mo or a compound. In all 26 whole reactions that were checked against tabulated enthalpies (of metal halides, carbonyls and RuO₄), all four methods put the way from the gaseous precursor to the film too far uphill, by a mean 1.6 to 1.9 eV a molecule (47% to 57% of the mean size). Their spread doesn't show this error, and how it's shared among the steps is unknown."], "members": [{"member": "Pt(111)", "note": "Pt(CH2)(CH3)(cod)* has a ring that lies on the slab, and holds its Pt by only one carbon, so it's well on the way to splitting.", "rev-vdW-DF2": -0.35, "r²SCAN+rVV10": -0.3, "optB88-vdW": -0.35, "RPBE": -0.63}, {"member": "PtSi(011)", "rev-vdW-DF2": 0.23, "r²SCAN+rVV10": 0.31, "optB88-vdW": 0.21, "RPBE": 0.02}], "agreement": {"margin": 0.05, "all methods but RPBE": {"on_each_member's_sign": {"agree": 2, "disagree": 0}, "on_each_pair's_order": {"agree": 1, "disagree": 0}}, "all methods": {"on_each_member's_sign": {"agree": 1, "disagree": 0, "too_close_to_tell": 1}, "on_each_pair's_order": {"agree": 1, "disagree": 0}}, "r²SCAN+rVV10 against rev-vdW-DF2": {"on_each_member's_sign": {"agree": 2, "disagree": 0}, "on_each_pair's_order": {"agree": 1, "disagree": 0}, "mean_difference": 0.065, "mean_absolute_difference_as_percent_of_the_mean_size": 22.4, "mean_absolute_difference_in_changes_between_members_as_percent_of_their_mean_size": 5.2}, "optB88-vdW against rev-vdW-DF2": {"on_each_member's_sign": {"agree": 2, "disagree": 0}, "on_each_pair's_order": {"agree": 1, "disagree": 0}, "mean_difference": -0.01, "mean_absolute_difference_as_percent_of_the_mean_size": 3.4, "mean_absolute_difference_in_changes_between_members_as_percent_of_their_mean_size": 3.4}, "RPBE against rev-vdW-DF2": {"on_each_member's_sign": {"agree": 1, "disagree": 0, "too_close_to_tell": 1}, "on_each_pair's_order": {"agree": 1, "disagree": 0}, "mean_difference": -0.245, "mean_absolute_difference_as_percent_of_the_mean_size": 84.5, "mean_absolute_difference_in_changes_between_members_as_percent_of_their_mean_size": 12.1}}}, {"quantity": "the barrier, as the rise from the reactants to the highest of them, the top and the products, in eV", "methods_and_checks": ["Plane-wave PAW DFT. rev-vdW-DF2 made the structures and vibrations, from starts that learned potentials proposed, and r²SCAN+rVV10, optB88-vdW and RPBE are single points on those structures. optB88-vdW is close kin to rev-vdW-DF2, so their agreement shows little, and RPBE has no dispersion, so it binds large fragments too weakly. A star marks what is adsorbed. Each fragment is alone in its cell on a clean face, where a film that grows is crowded and rough. Energies are electronic, with no zero-point energy unless they say so. Against 15 barriers of small molecules on Ru, Rh, Ir and NiAl, derived from measurements (three are those of functionals that match molecular beams, one of them RPBE), the mean absolute error was 0.41 eV (46% of the mean size) in rev-vdW-DF2, 0.50 (55%) in r²SCAN+rVV10, 0.35 (39%) in optB88-vdW and 0.16 (18%) in RPBE. On average rev-vdW-DF2 put the 7 from the gas 0.56 eV (77%) too low, the 5 splittings on the surface 0.29 eV (31%) too low and the 3 recombinations 0.28 eV (22%) too high. In rev-vdW-DF2, 29 differences between them of over 0.2 eV (0.87 on average) were 58% off, and 86% had the right sign. So rev-vdW-DF2 missed our pass mark (0.2 eV and 25%, with differences under 50% off and 85% right in sign). RPBE met it. Trends between faces are barely tested. No measured case had a halogen, a precursor or a large ligand, or was on Mo or a silicide. In all 26 whole reactions that were checked against tabulated enthalpies (of metal halides, carbonyls and RuO₄), all four methods put the way from the gaseous precursor to the film too far uphill, by a mean 1.6 to 1.9 eV a molecule (47% to 57% of the mean size). Their spread doesn't show this error, and how it's shared among the steps is unknown."], "members": [{"member": "Pt(111)", "note": "Pt(CH2)(CH3)(cod)* has a ring that lies on the slab, and holds its Pt by only one carbon, so it's well on the way to splitting.", "rev-vdW-DF2": 0.37, "r²SCAN+rVV10": 0.5, "optB88-vdW": 0.36, "RPBE": 0.24}, {"member": "PtSi(011)", "rev-vdW-DF2": 1.01, "r²SCAN+rVV10": 1.15, "optB88-vdW": 0.96, "RPBE": 0.85}], "agreement": {"margin": 0.05, "all methods but RPBE": {"on_each_member's_sign": {"agree": 2, "disagree": 0}, "on_each_pair's_order": {"agree": 1, "disagree": 0}}, "all methods": {"on_each_member's_sign": {"agree": 2, "disagree": 0}, "on_each_pair's_order": {"agree": 1, "disagree": 0}}, "r²SCAN+rVV10 against rev-vdW-DF2": {"on_each_member's_sign": {"agree": 2, "disagree": 0}, "on_each_pair's_order": {"agree": 1, "disagree": 0}, "mean_difference": 0.135, "mean_absolute_difference_as_percent_of_the_mean_size": 19.6, "mean_absolute_difference_in_changes_between_members_as_percent_of_their_mean_size": 1.6}, "optB88-vdW against rev-vdW-DF2": {"on_each_member's_sign": {"agree": 2, "disagree": 0}, "on_each_pair's_order": {"agree": 1, "disagree": 0}, "mean_difference": -0.03, "mean_absolute_difference_as_percent_of_the_mean_size": 4.3, "mean_absolute_difference_in_changes_between_members_as_percent_of_their_mean_size": 6.3}, "RPBE against rev-vdW-DF2": {"on_each_member's_sign": {"agree": 2, "disagree": 0}, "on_each_pair's_order": {"agree": 1, "disagree": 0}, "mean_difference": -0.145, "mean_absolute_difference_as_percent_of_the_mean_size": 21.0, "mean_absolute_difference_in_changes_between_members_as_percent_of_their_mean_size": 4.7}}}]}